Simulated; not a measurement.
{"formula": "AlOF", "space_group": "Pnma", "property": "effective masses", "method": {"name": "r²SCAN without spin–orbit coupling or phonons, as the bare bands' conductivity masses, averaged over each edge's carriers at 300 K", "program": "The DFT code and BoltzTraP2 26.3.1", "known_error": "We have no test on bands as narrow as its holes', whose masses depend strongly on the functional, and whose real carriers often hop as small polarons, while in our tests the electrons' masses of 12 semiconductors were 8% off HSE06's."}, "notes": ["A carrier's mass is the harmonic mean over directions.", "The distance to the next band is the least at one k-point, among the states within 0.1 eV of the edge.", "Values are capped at 50 mₑ. A heavier mass is only rough, and the interpolation's noise can make it far too light.", "Coordinates of k are in the reciprocal axes of the conventional cell.", "The remaining notes are on the crystal's structure and ground state.", "The gap in r²SCAN is typically 20 to 30% too narrow, by our tests."], "values": {"electron_mass_mₑ": 0.47, "electron_masses_by_direction_mₑ": {"along c": 0.46, "along b": 0.47, "along a": 0.47}, "electron_density_of_states_mass_mₑ": 0.46, "effective_density_of_conduction_states_at_300_K_per_cm3": 7.9e+18, "conduction_bottom_at": "Γ", "distance_to_the_next_conduction_band_eV": 1.9, "hole_mass_mₑ": 3.3, "hole_masses_by_direction_mₑ": {"along b": 1.9, "along c": 2.6, "along a": "over 50"}, "hole_density_of_states_mass_mₑ": 6.7, "effective_density_of_valence_states_at_300_K_per_cm3": 4.3e+20, "valence_top_at": "zone-boundary point k = (0, 0, 0.5)", "distance_to_the_next_valence_band_eV": 0.0}, "structure": {"cell": {"a": 8.994, "b": 8.518, "c": 4.834}, "sites": [["Al", "4c", 0.0735, 0.25, 0.1205], ["Al", "8d", 0.1329, 0.573, 0.4397], ["O", "4c", 0.2644, 0.25, 0.0423], ["O", "8d", 0.0155, 0.0849, 0.3013], ["F", "4c", 0.4781, 0.25, 0.7034], ["F", "8d", 0.2472, 0.5588, 0.1272]], "relaxed_in": "r²SCAN", "starting_structure": "a calculated one from the Materials Project"}, "ground_state": {"method": "r²SCAN", "program": "dft", "energy_above_hull_meV_per_atom": 35, "magnetic_order": "none"}, "notes_on_the_results": {"notes": ["Holes, whose edge lies at the zone-boundary point k = (0, 0, 0.5): 1.92 mₑ along b, 2.56 along c and 160 along a, with a harmonic mean of 3.27. Their density-of-states mass, with all bands and valleys, is 6.67 mₑ. Two bands meet at the edge."]}, "run_times": {"this_property": ["r²SCAN single point with band energies, 5 runs (36 atoms, 24 k-points): from 9 s (bands at 39 k-points) to 27 s (bands at 320 k-points) on 16 vCPUs (AMD EPYC), summing to 1.7 min.", "r²SCAN single point with band energies (36 atoms, 24 k-points, bands at 1 k-point): 14 s on 4 vCPUs (AMD EPYC).", "BoltzTraP2, band interpolation and Boltzmann transport (36 atoms, 9 bands, 335 irreducible k-points): 4 s on 4 vCPUs (Intel Xeon).", "Together these used 29 vCPU-minutes."]}}